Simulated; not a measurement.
{"property": "formation energy and charge levels of a defect in a 2D semiconductor or insulator", "host": "monolayer WSSe (Janus 2H)", "formula": "WSSe", "defect": "I on a site of Se", "symbol": "I_Se", "series": ["Atoms on a site of Se, in monolayer WSSe, with what is put in changing", "Monolayers with I on the site of an anion, with the host changing"], "method": "Plane-wave PAW DFT in our DFT code, on a free-standing monolayer that repeats only in its plane, with no symmetry and no vibrations. r²SCAN+rVV10 made 63 rough relaxations in a cell of 48 sites at one k-point, from different sites, remade bonds, random moves and net spins, and from the lowest neutral shapes among 120 relaxations in a learned potential. The search had no starts from the learned potential PET-MAD. In 3,051 other cases its starts gave a neutral form over 0.1 eV (4% of a typical gap) below the other first starts' in 1.0%, and such a form of another defect in 2.4%. That test covered only neutral states. r²SCAN+rVV10 relaxed the lowest few at each charge in the main cell of 108 sites at Γ, and HSE06, which has no dispersion here, relaxed the lowest few of those, and each charge's shape at the next. r²SCAN+rVV10 also tried HSE06's lowest. rev-vdW-DF2 relaxed only r²SCAN+rVV10's lowest, or failing that HSE06's. Each of these three functionals has its own lattice, which is held. Forces were brought under 0.025 eV/Å. The charges from −2 to +2 were tried. The screened hybrid is a single point on HSE06's structure. It is r²SCAN with a share of exact exchange that follows the sheet's calculated screening, from 7% at short range to 100% at long range. Spin–orbit coupling is only in the values that name it, which are single points with any moment along the normal. Each listed charge's lowest state in the main cell was tested by our DFT code's search for lower electronic states. A charged cell is corrected to a lone defect by our own form of the dielectric-slab correction (after Komsa and others, Phys. Rev. X 4, 031044), with r²SCAN+rVV10's static polarisabilities and the far atoms' potentials.", "lab_check_and_known_error": "This kind missed its lab check for levels, sites and ionisation energies, and passed it for the type of doping. The levels were measured by tunnelling in Mo and W dichalcogenides on substrates, while these sheets are free, and are themselves uncertain by 0.1 to 0.35 eV. With spin–orbit shifts added, HSE06's one-electron levels missed 21 measured depths by 0.30 eV on average (14% of the gap, against a mark of 10%), mostly by being shallower, and ordered 87% of clearly different pairs rightly. Its charge transition levels missed 12 by 0.29 eV (15%), the screened hybrid's by 0.27 (14%), and both ordered only 55% rightly. HSE06 had the measured type of doping in 24 of 26 cases, and the site, shape or spin in 10 of 14, some of them measured on thicker crystals, and two hosts' ionisation energies missed by 3% on average. Before doubtful measurements were set aside those were 25 of 29, 10 of 15 and, for three hosts, 6%. No formation energy was checked against a measurement. In r²SCAN+rVV10, and mostly in Mo and W dichalcogenides, a cell about twice as large moved formation energies and levels by 0.02 eV on average (under 1% of the mean energy or gap), though a shallow carrier's can move by 0.2. In that functional VASP repeated 49 formation energies to 0.02 eV on average (0.7% of their mean size), and 99 levels to under 0.01 eV (0.3% of the gap). In 59 cases from across this kind, a search with three times the starts found an HSE06 state that was over 0.1 eV lower (4% of a typical gap) at 10 of 195 charges, by up to 0.85 eV, though at none in a Mo or W dichalcogenide.", "definitions": "A defect counts as named while its guests stay near their sites and no other atom leaves its own by most of a bond. Other defects of the same atoms, such as swaps, weren't searched in full. Charge transition levels are thermodynamic, between the lowest shapes and spins found at each charge, and include the weakly screened energy of charging a sheet in vacuum. Of the band gaps, only the screened hybrid's and G₀W₀'s have that energy too, so a level just beyond another method's edge (a negative depth) can be inside a free sheet's gap. The screened hybrid's depths can be a few tenths of an eV too large, as its gap is mostly wider than G₀W₀'s and lacks spin–orbit coupling. A substrate or a dielectric would narrow the gap, and make donors and acceptors shallower. A carrier spreads over the cell if its mean weight on the outer half of the atoms is over 60% of that on all. A charge that is only such a carrier isn't counted, and a method that doesn't hold a charge has no value for its levels. A defect that is positive at mid-gap acts as a donor, and one that is negative as an acceptor, while a neutral one may still be a deep trap. There two charges are given where a level lies within 0.1 eV, and a neutral defect's spread carrier counts as given up. The screening length is 2π times the in-plane polarisability. One-electron levels are Kohn–Sham eigenvalues above that method's valence band, aligned by the far atoms with no charge correction. They're among the ten bands on either side of the last filled one, less those that spread over the cell. Without spin or spin–orbit coupling each holds two electrons. HSE06's solid reservoirs have r²SCAN+rVV10's cells, which are scaled to its own minimum unless they hold layers, chains or molecules. In a limit that is rich in one of the host's elements, the monolayer sets the other's, and no further compound is considered. A method in which the monolayer is unstable against its elements has no such limits. Heights count from the bent sheet, and nearest atoms are in Å from the defect's middle, with z along the normal. Moments are Hirshfeld's. A small v is a vacancy.", "notes": ["At the charge +2, r²SCAN+rVV10 didn't hold a further hole at the defect.", "At the charge -2 an atom drifted away from the sheet in at least one method, so the levels and the stable charges leave it out.", "In HSE06 the charge -1 is stable over less than 0.15 eV, which is within the method's error."], "host_values": {"vacuum": "Energies count from the mean of the two faces' vacuum levels. In HSE06 that of the S face, at positive z, lies 0.74 eV above the Se face's.", "lattice_constants_Å": {"HSE06": [3.222], "r²SCAN+rVV10": [3.234], "rev-vdW-DF2": [3.238]}, "bonds_in_HSE06_Å": {"W–S": [2.41], "W–Se": [2.52]}, "band_gap_eV": {"HSE06": 2.24, "screened hybrid": 2.76, "r²SCAN+rVV10": 1.85, "rev-vdW-DF2": 1.74, "r²SCAN+rVV10 with spin–orbit coupling": 1.58, "G₀W₀ from r²SCAN, on HSE06's structure": 2.54}, "valence_band_from_the_vacuum_eV": {"HSE06": -5.82, "screened hybrid": -6.12, "r²SCAN+rVV10": -5.67, "rev-vdW-DF2": -5.64, "r²SCAN+rVV10 with spin–orbit coupling": -5.43}, "static_screening_length_in_r²SCAN+rVV10_Å": 41.2, "formation_energy_eV_per_formula_unit": {"HSE06": -2.31, "r²SCAN+rVV10": -2.05, "rev-vdW-DF2": -1.95}}, "formation_energy_when_neutral_eV": {"from solid I (Cmce) and solid Se (P3_121)": {"HSE06": 2.65, "r²SCAN+rVV10": 2.6, "rev-vdW-DF2": 2.48}}, "charge_with_the_Fermi_level_at_mid_gap": {"HSE06": "+1", "screened hybrid": "+1", "r²SCAN+rVV10": "+1", "rev-vdW-DF2": "+1"}, "charges_stable_within_the_gap": {"HSE06": [1, 0, -1], "screened hybrid": [1, 0, -1]}, "charge_transition_levels": [{"transition": "(+1/0)", "from_the_vacuum_eV": {"HSE06": -4.52, "screened hybrid": -4.58, "r²SCAN+rVV10": -4.58, "rev-vdW-DF2": -4.64, "r²SCAN+rVV10 with spin–orbit coupling": -4.58}, "above_the_valence_band_eV": {"HSE06": 1.29, "screened hybrid": 1.54, "r²SCAN+rVV10": 1.09, "rev-vdW-DF2": 1.0, "r²SCAN+rVV10 with spin–orbit coupling": 0.84}, "below_the_conduction_band_eV": {"HSE06": 0.95, "screened hybrid": 1.22, "r²SCAN+rVV10": 0.76, "rev-vdW-DF2": 0.74, "r²SCAN+rVV10 with spin–orbit coupling": 0.74}}, {"transition": "(0/-1)", "caution": "Some of these results are doubtful; see the notes after them.", "from_the_vacuum_eV": {"HSE06": -3.69, "screened hybrid": -3.77, "r²SCAN+rVV10": -3.74, "rev-vdW-DF2": -3.78, "r²SCAN+rVV10 with spin–orbit coupling": -3.75}, "above_the_valence_band_eV": {"HSE06": 2.12, "screened hybrid": 2.35, "r²SCAN+rVV10": 1.92, "rev-vdW-DF2": 1.86, "r²SCAN+rVV10 with spin–orbit coupling": 1.67}, "below_the_conduction_band_eV": {"HSE06": 0.11, "screened hybrid": 0.42, "r²SCAN+rVV10": -0.07, "rev-vdW-DF2": -0.12, "r²SCAN+rVV10 with spin–orbit coupling": -0.09}, "notes_on_the_results": {"caution": ["At the charge -1 the same atoms were 0.3 eV lower as another defect, in r²SCAN+rVV10's rough search, which isn't counted."]}}], "agreement_of_the_methods": "HSE06, r²SCAN+rVV10 and rev-vdW-DF2 agree on the sign of the formation energy from the elements, and span 0.17 eV, or 6% of the largest. HSE06, screened hybrid, r²SCAN+rVV10 and rev-vdW-DF2 agree on its charge at mid-gap. From the vacuum, the 4 functionals' (+1/0) levels span 0.12 eV, or 5% of HSE06's gap. From the vacuum, the 4 functionals' (0/-1) levels span 0.09 eV, or 4% of HSE06's gap.", "states": [{"charge": 1, "method": "HSE06", "net_spin_μB": 0, "structure": "One I lies 0.30 Å outwards from a site of Se, with 3 W at 2.73 Å.", "Bader_charges_e": ["I -0.20"], "one_electron_levels_in_the_gap_eV": {"HSE06": ["2.00 (×2): empty, 57% on W, 17% on Se, 14% on S, 12% on I"], "r²SCAN+rVV10 with spin–orbit coupling": ["1.28 (×2): empty", "1.35 (×2): empty"]}, "charge_correction_eV": 0.79, "nearest_atoms": ["I 0.00 0.00 -1.96", "W 0.00 -1.89 0.00", "W -1.64 0.95 0.00", "W 1.64 0.95 0.00", "S 0.00 0.00 1.48", "Se 1.64 -2.84 -1.66", "Se 3.28 0.00 -1.66", "Se -3.28 0.00 -1.66", "Se -1.64 -2.84 -1.66", "Se -1.64 2.84 -1.66", "Se 1.64 2.84 -1.66"]}, {"charge": 0, "method": "HSE06", "net_spin_μB": 1, "structure": "One I lies 0.51 Å outwards and 0.11 Å sideways from a site of Se, with 3 W at 2.80 (×2) and 3.06 Å.", "largest_moments_μB": ["W 0.59", "I 0.14", "W 0.08", "W 0.08"], "Bader_charges_e": ["I -0.28"], "one_electron_levels_in_the_gap_eV": {"HSE06": ["1.08: up, filled, 57% on W, 17% on I, 13% on S, 13% on Se", "2.11: up, empty, 59% on W, 17% on Se, 13% on S, 11% on I", "2.18: down, empty, 60% on W, 17% on Se, 13% on S, 9% on I", "2.23: down, empty, 55% on W, 21% on Se, 16% on S, 8% on I"], "r²SCAN+rVV10 with spin–orbit coupling": ["0.97: filled", "1.43: empty", "1.47: empty", "1.55: empty"]}, "nearest_atoms": ["I 0.00 0.00 -2.16", "W -1.62 0.83 -0.03", "W 1.62 0.83 -0.03", "W 0.00 -2.04 0.13", "S 0.00 -0.09 1.48", "Se -1.64 2.74 -1.67", "Se 1.64 2.74 -1.67", "Se 1.60 -2.92 -1.61", "Se -1.60 -2.92 -1.61", "Se 3.27 -0.12 -1.67", "Se -3.28 -0.12 -1.67"]}, {"charge": -1, "method": "HSE06", "net_spin_μB": 2, "structure": "One I lies 0.95 Å outwards and 0.19 Å sideways from a site of Se, with 3 W at 2.98 and 3.38 (×2) Å.", "largest_moments_μB": ["W 0.70", "W 0.70", "I 0.23", "W 0.12", "W -0.07"], "Bader_charges_e": ["I -0.39"], "one_electron_levels_in_the_gap_eV": {"HSE06": ["0.92: up, filled, 56% on W, 19% on I, 13% on S, 12% on Se", "0.99: up, filled, 63% on W, 14% on S, 13% on Se, 10% on I", "0.01: down, filled, 60% on W, 29% on S, 11% on Se", "2.18: down, empty, 63% on W, 14% on Se, 13% on S, 9% on I"], "r²SCAN+rVV10 with spin–orbit coupling": ["0.71: filled", "0.85: filled", "1.46: empty", "1.57: empty"]}, "charge_correction_eV": 0.79, "nearest_atoms": ["I 0.00 0.00 -2.58", "W 1.40 0.81 -0.08", "W -0.16 -2.00 0.14", "W -1.81 0.86 0.14", "S -0.15 -0.08 1.54", "Se -3.37 -0.09 -1.59", "Se -1.76 -2.87 -1.59", "Se -1.80 2.67 -1.61", "Se 1.42 -2.90 -1.61", "Se 3.10 -0.11 -1.68", "Se 1.46 2.74 -1.68"], "next_states_found": [{"higher_by_eV": {"HSE06": 0.11}, "net_spin_μB": 2, "structure": "One I lies 1.62 Å outwards and 0.08 Å sideways from a site of Se, with 3 W at 3.66 and 3.88 (×2) Å."}]}], "run_times": ["r²SCAN+rVV10 single point in our DFT code (48 atoms): 16 s on 4 vCPUs (AMD EPYC).", "r²SCAN+rVV10 rough relaxations of the search, up to eight in turn, in our DFT code, 19 runs (48 atoms): 32 to 6,590 s each on 4 vCPUs (AMD EPYC 9755).", "relaxations with a learned potential, and not DFT (48 atoms): 7 s on one shared H100.", "r²SCAN+rVV10 single point in our DFT code, 6 runs (108 atoms): 33 to 194 s each on 16 vCPUs (AMD EPYC, AMD EPYC 9755).", "r²SCAN+rVV10 relaxation in our DFT code, 7 runs (108 atoms): 109 to 2,794 s each on 16 vCPUs (AMD EPYC 9755).", "HSE06 single point in our DFT code (108 atoms): 14 s on one H200.", "HSE06 relaxation in our DFT code, 13 runs (108 atoms): 15 to 104 s each on one H100.", "HSE06 search for a lower electronic state in our DFT code, 4 runs (108 atoms): 37 to 58 s each on one H100.", "r²SCAN+rVV10 search for a lower electronic state in our DFT code, 5 runs (108 atoms): 448 to 843 s each on 16 vCPUs (AMD EPYC 9755, Intel Xeon Platinum 8488C).", "screened hybrid single point in our DFT code (108 atoms): 34 s on one H200.", "screened hybrid single point with a search for a lower electronic state in our DFT code, 4 runs (108 atoms): 36 to 126 s each on one H100.", "rev-vdW-DF2 single point in our DFT code (108 atoms): 26 s on 16 vCPUs (AMD EPYC).", "rev-vdW-DF2 relaxation with a search for a lower electronic state in our DFT code, 4 runs (108 atoms): 92 to 2,280 s each on 16 vCPUs (AMD EPYC 9755).", "r²SCAN+rVV10 spin–orbit single point in our DFT code (108 atoms): 15 s on one H200.", "r²SCAN+rVV10 spin–orbit single point with a search for a lower electronic state in our DFT code, 4 runs (108 atoms): 18 to 90 s each on one H100."]}